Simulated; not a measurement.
{"formula": "ZrAu4Al2", "space_group": "Pnma", "property": "electric field gradients and quadrupole couplings", "method": {"name": "r²SCAN", "program": "dft", "known_error": "These runs use's own PAW data, which differ from the ground state's."}, "notes": ["The gradients are for atoms at rest. Vzz is the tensor's principal value of largest size. A coupling is the size of eQVzz/h, for the isotope's tabulated quadrupole moment Q (Stone, IAEA, INDC(NDS)-0833, 2021). A site's number counts its element's sites in the structure's order.", "Spin–orbit coupling is left out, which can move the gradients at and beside Au. In our tests it moved some heavy elements' by next to nothing, and Bi's in Bi₂Se₃ by over half."], "caution": "Some of these results are doubtful; see the notes after them.", "structure": {"cell": {"a": 16.71, "b": 4.325, "c": 6.929}, "sites": [["Zr", "4c", 0.1444, 0.25, 0.0442], ["Au", "4c", 0.0658, 0.25, 0.4635], ["Au", "4c", 0.3041, 0.25, 0.2723], ["Au", "4c", 0.3144, 0.25, 0.8451], ["Au", "4c", 0.4635, 0.25, 0.3835], ["Al", "4c", 0.2125, 0.25, 0.5659], ["Al", "4c", 0.4647, 0.25, 0.7542]], "relaxed_in": "r²SCAN", "starting_structure": "a calculated one from the Alexandria database"}, "values": {"sites": {"Zr": {"Vzz_1e21_V_per_m2": 5.46, "asymmetry": 0.09, "isotope": "91Zr", "quadrupole_coupling_size_MHz": 23.2, "highest_NQR_line_MHz": 6.95}, "Au1": {"Vzz_1e21_V_per_m2": 7.33, "asymmetry": 0.86, "Vzz_axis": "along b", "isotope": "197Au", "quadrupole_coupling_size_MHz": 96.9, "highest_NQR_line_MHz": 54.1}, "Au2": {"Vzz_1e21_V_per_m2": -15.1, "asymmetry": 0.7, "Vzz_axis": "at 74° to its shortest bond (to Al)", "isotope": "197Au", "quadrupole_coupling_size_MHz": 200, "highest_NQR_line_MHz": 108}, "Au3": {"Vzz_1e21_V_per_m2": -11.0, "asymmetry": 0.33, "Vzz_axis": "at 84° to its shortest bond (to Al)", "isotope": "197Au", "quadrupole_coupling_size_MHz": 146, "highest_NQR_line_MHz": 74.2}, "Au4": {"Vzz_1e21_V_per_m2": -14.7, "asymmetry": 0.99, "isotope": "197Au", "quadrupole_coupling_size_MHz": 194, "highest_NQR_line_MHz": 112}, "Al1": {"Vzz_1e21_V_per_m2": -0.93, "asymmetry": 0.96, "isotope": "27Al", "quadrupole_coupling_size_MHz": 3.29, "highest_NQR_line_MHz": 0.874}, "Al2": {"Vzz_1e21_V_per_m2": 1.0, "asymmetry": 0.08, "isotope": "27Al", "quadrupole_coupling_size_MHz": 3.53, "highest_NQR_line_MHz": 1.06}}}, "ground_state": {"method": "r²SCAN", "program": "dft", "energy_above_hull_meV_per_atom": 36, "magnetic_order": "none"}, "notes_on_the_results": {"notes": ["By Löwdin's projections in the DFT code, Au2's d orbitals hold 9.59 electrons, and dxy + dx²−y² − (dxz + dyz)/2 − dz² is +0.02, with z along the axis of Vzz; Au3's d orbitals hold 9.60 electrons, and dxy + dx²−y² − (dxz + dyz)/2 − dz² is +0.03, with z along the axis of Vzz; Au4's d orbitals hold 9.60 electrons, and dxy + dx²−y² − (dxz + dyz)/2 − dz² is +0.01, with z along the axis of Vzz. These counts move charge from anions to cations, so they compare only between sites with like neighbours, and to about 0.03 electron. A positive imbalance makes Vzz more positive, but uneven p orbitals, which aren't counted, often outweigh it.", "The gradient at Au1, Au2, Au3 and Au4 is less sure than the known error says. Those of linear gold(I) were 11 to 38% too small, and those of square-planar gold(III) up to 1.9 mm/s off, most of all where the measured one is near zero.", "At Zr, Al1 and Al2, a coarser mesh of k-points may change the gradient by up to a quarter, or by 0.04 × 10²¹ V/m² where it is small.", "Where the asymmetry is near 1, Vzz's sign and axis say little."]}, "run_times": {"this_property": ["r²SCAN single point with electric field gradients (28 atoms, 192 k-points): 8.0 min on 4 vCPUs (Intel Xeon).", "r²SCAN single point with electric field gradients on a coarser k-mesh as a check (28 atoms, 112 k-points): 1.8 min on 4 vCPUs (Intel Xeon).", "r²SCAN single point (28 atoms, 160 k-points): 55 s on 16 vCPUs (Intel Xeon).", "Together these used 54 vCPU-minutes."]}}